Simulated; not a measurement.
{"formula": "MnInAlF6", "space_group": "P312", "property": "effective masses", "method": {"name": "r²SCAN+U without spin–orbit coupling or phonons, as the bare bands' conductivity masses, averaged over each edge's carriers at 300 K", "program": "The DFT code and BoltzTraP2 26.3.1", "known_error": "We have no test on magnets, whose masses depend strongly on the functional and the U."}, "notes": ["A carrier's mass is the harmonic mean over directions.", "The distance to the next band is the least at one k-point, among the states within 0.1 eV of the edge.", "A density-of-states mass is that of one band with both spins which would hold as many carriers.", "Spin–orbit coupling on its heavy atoms can change the masses markedly.", "The moments are held in their order, which a real crystal may have lost at 300 K. Another order, even of nearly the same energy, can halve or double a heavy mass.", "These masses can depend strongly on the U, and with the same U two codes differed by a quarter in one of our tests. Real carriers in such a crystal may hop as small polarons, which are left out.", "Coordinates of k are in the reciprocal axes of the conventional cell.", "The remaining notes are on the crystal's structure and ground state.", "In our tests on five chlorides and bromides, the gap in r²SCAN with a U was up to 1.5 eV too narrow. We have tested no fluoride, whose gap may be several eV too narrow.", "r²SCAN+U can choose the wrong magnetic order, or give one to a crystal that really has none."], "caution": "The crystal's structure or ground state is in some doubt; see the notes after the results.", "structure": {"cell": {"a": 5.339, "c": 5.838}, "sites": [["Mn", "1a", 0, 0, 0], ["In", "1d", "1/3", "2/3", 0.5], ["Al", "1e", "2/3", "1/3", 0], ["F", "6l", 0.3758, 0.065, 0.8232]], "relaxed_in": "r²SCAN+U (U = 1.7 eV on Mn)", "starting_structure": "a calculated one from the Alexandria database"}, "values": {"electron_mass_mₑ": 0.95, "electron_masses_by_direction_mₑ": {"in the ab plane": 0.84, "along c": 1.2}, "electron_density_of_states_mass_mₑ": 1.4, "effective_density_of_conduction_states_at_300_K_per_cm3": 4.3e+19, "conduction_bottom_at": "M", "distance_to_the_next_conduction_band_of_its_spin_eV": 1.12, "distance_to_the_conduction_bottom_of_the_other_spin_eV": 0.04, "hole_mass_mₑ": 1.9, "hole_masses_by_direction_mₑ": {"in the ab plane": 2.2, "along c": 1.5}, "hole_density_of_states_mass_mₑ": 1.8, "effective_density_of_valence_states_at_300_K_per_cm3": 6.3e+19, "valence_top_at": "near k = (0.33, 0.33, 0.23)", "distance_to_the_next_valence_band_of_its_spin_eV": 0.5, "distance_to_the_valence_top_of_the_other_spin_eV": 0.26}, "ground_state": {"method": "r²SCAN+U", "program": "dft", "energy_above_hull_meV_per_atom": 50, "magnetic_order": "ferromagnetic", "kind_of_order_is_decided_in_this_method": false}, "notes_on_the_results": {"notes": ["The remaining notes are on the crystal's structure and ground state.", "The magnetic order is undecided, since the lowest states are too close to rank with confidence.", "The gap depends on the order: in r²SCAN+U and on the same k-points, another state, with opposed spins and no net moment, has a gap that is 0.12 eV wider."]}, "run_times": {"this_property": ["r²SCAN+U single point with band energies, 5 runs (9 atoms, 392 k-points, spin-polarised): from 17 s (bands at 55 k-points) to 24 s (bands at 320 k-points) on 16 vCPUs (AMD EPYC), summing to 96 s.", "r²SCAN+U single point with band energies (9 atoms, 392 k-points, bands at 1 k-point, spin-polarised): 24 s on 4 vCPUs (AMD EPYC).", "BoltzTraP2, band interpolation and Boltzmann transport (9 atoms, 6 bands, 471 irreducible k-points): 7 s on 4 vCPUs (AMD EPYC).", "Together these used 28 vCPU-minutes."]}}